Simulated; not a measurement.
{"formula": "C13H8BrNO3S", "space_group": "P-1", "property": "Bader charges", "method": {"name": "r²SCAN+rVV10, with Bader's analysis of the density", "program": "our DFT code", "known_error": "In our tests on over 100 crystals, our DFT code's and VASP's mean charges of an element differed by 0.01 e in the median, and by about 0.3 e at most, in perchlorates, where our DFT code's match a calculation with all the electrons."}, "notes": ["Sites are numbered by element in the order of the structure's list, and are given only where an element's atoms differ by 0.05 e or more.", "A Bader charge is not an oxidation state: in a salt it's usually smaller, and in an alloy it also counts how the atoms share the space.", "Our own script averages the atoms' charges, and gives any maximum of the density on a bond between two like atoms of a non-metal or metalloid to those atoms."], "caution": "The crystal's structure or ground state is in some doubt; see the notes after the results.", "values": {"mean_charges_e": {"C": 0.05, "H": 0.11, "O": -0.73, "N": 0.35, "S": 0.32, "Br": -0.01}, "charges_of_unlike_sites_e": {"C1": 0.05, "C2": -0.02, "C3": 0.0, "C4": -0.28, "C5": 0.0, "C6": 0.01, "C7": -0.07, "C8": 0.02, "C9": 0.22, "C10": -0.03, "C11": -0.2, "C12": -0.05, "C13": 1.01, "H1": 0.11, "H2": 0.11, "H3": 0.08, "H4": 0.14, "H5": 0.12, "H6": 0.12, "H7": 0.12, "H8": 0.07, "O1": -1.19, "O2": -0.5, "O3": -0.51}, "mean_basin_volumes_Å3": {"C": 10.1, "H": 5.8, "O": 16.9, "N": 7.3, "S": 25.7, "Br": 36.0}}, "structure": {"cell": {"a": 4.703, "b": 10.355, "c": 12.59, "alpha": 82.96, "beta": 82.27, "gamma": 82.65}, "sites": [["C", "2i", 0.0154, 0.0043, 0.2846], ["C", "2i", 0.0303, 0.5381, 0.6875], ["C", "2i", 0.0509, 0.6101, 0.1499], ["C", "2i", 0.048, 0.0125, 0.8155], ["C", "2i", 0.0828, 0.4964, 0.7944], ["C", "2i", 0.1461, 0.5256, 0.3626], ["C", "2i", 0.1991, 0.1029, 0.2795], ["C", "2i", 0.2289, 0.6746, 0.1992], ["C", "2i", 0.2689, 0.6327, 0.3059], ["C", "2i", 0.267, 0.561, 0.8496], ["C", "2i", 0.2745, 0.1616, 0.176], ["C", "2i", 0.3876, 0.6707, 0.8095], ["C", "2i", 0.4333, 0.2709, 0.127], ["H", "2i", 0.0119, 0.6425, 0.0674], ["H", "2i", 0.0672, 0.0504, 0.6415], ["H", "2i", 0.1299, 0.6199, 0.6424], ["H", "2i", 0.1825, 0.0814, 0.8346], ["H", "2i", 0.1944, 0.4926, 0.4437], ["H", "2i", 0.3357, 0.7552, 0.1561], ["H", "2i", 0.31, 0.5155, 0.9292], ["H", "2i", 0.3541, 0.7194, 0.7304], ["O", "2i", 0.4133, 0.3108, 0.0313], ["O", "2i", 0.4294, 0.2091, 0.6906], ["O", "2i", 0.4565, 0.6698, 0.4579], ["N", "2i", 0.4445, 0.7022, 0.3611], ["S", "2i", 0.1127, 0.0904, 0.0853], ["Br", "2i", 0.3072, 0.1474, 0.4078]], "relaxed_in": "r²SCAN+rVV10", "starting_structure": "a measured one from the Crystallography Open Database"}, "ground_state": {"method": "r²SCAN+rVV10", "program": "our DFT code", "energy_above_hull_meV_per_atom": 414, "magnetic_order": "none"}, "notes_on_the_results": {"notes": ["The remaining notes are on the crystal's structure and ground state.", "Its volume ends 8% smaller than in the measured structure from which it began. The calculation leaves out thermal and zero-point expansion.", "In our tests on crystals of molecules, so narrow a gap in r²SCAN+rVV10 was typically 25 to 40% narrower than HSE06's, which may itself be too narrow."]}, "run_times": {"this_property": ["Our DFT code, r²SCAN+rVV10 single point with Bader charges (54 atoms, 80 k-points): 49 s on 16 vCPUs (Intel Xeon)."]}}